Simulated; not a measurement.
{"formula": "CaC2", "space_group": "I4/mmm", "property": "point defect", "of": {"defect": "Ca vacancy"}, "method": {"name": "r²SCAN supercell at one k-point, searched from several starting structures in PBEsol, corrected for its size, and set against HSE06's band edges", "program": "VASP 6.6.1, with our DFT code for the band edges and the permittivity, and pydefect 0.10.1 for the correction"}, "notes": ["Charges from +2 to −2 were calculated, in a supercell of 48 atoms whose images lie 10.0 Å apart. There, at one mean-value k-point, away from Γ, VASP relaxed 13 defect structures with PBEsol, and then, with r²SCAN, the best at each charge that the defect held. A relaxation stops, often at its first step in the second functional, once it is predicted to gain under 4 meV more in the first or 8 meV in the second, and that gain is counted. One that runs out of steps may have up to 50 meV left. The size correction (after Kumagai and Oba) uses a static permittivity of 7.4 to 10.3 by axis.", "Only the nearest neighbours are listed, so longer bonds may be left out.", "The remaining notes are on the crystal's structure and ground state.", "The gap in r²SCAN is typically 20 to 30% too narrow, by our tests."], "caution": "Some of these results are doubtful; see the notes after them.", "structure": {"cell": {"a": 3.866, "c": 6.393}, "sites": [["Ca", "2a", 0, 0, 0], ["C", "4e", 0, 0, 0.4021]], "relaxed_in": "r²SCAN", "starting_structure": "a calculated one from the Materials Project"}, "values": {"stable_charges": null, "transition_levels": null, "formation_energy_with_fermi_level_at_valence_band_top_eV": null, "formation_energy_with_fermi_level_in_mid_gap_eV": null}, "ground_state": {"method": "r²SCAN", "program": "our DFT code", "energy_above_hull_meV_per_atom": 94, "magnetic_order": "none"}, "notes_on_the_results": {"notes": ["The band edges are HSE06's, by our DFT code, 2.6 eV apart. Aligned by the mean electrostatic potential, HSE06's valence-band top lies 0.65 eV below r²SCAN's, and its conduction-band bottom 0.29 eV above r²SCAN's, whose gap is 1.67 eV with the supercell's settings. Unless it is said below, a deep level stays put while those edges move, so its depth changes by that edge's shift.", "The defect's levels aren't settled, since at a charge of +2 the whole cell rearranged. Started from the same rearrangement, the perfect supercell gains nothing that matters in PBEsol, so the rearrangement is the defect's own, and reaches too far for this cell.", "The study goes on without counting those runs of the defect, so none of the numbers below is settled. As the Fermi level rises through the gap, the defect's charge goes from +1 to −2. (+1/−2) isn't settled: at a charge of 0, a further electron may well be held like the one before it, but this method can't show by how much. The charge of −2 may not be stable at all, since the state at a charge of 0 may lie lower.", "At a charge of +1, with one unpaired electron and 53% of the atoms' spin on four C, one C atom nearby moves 1.2 Å towards the site, and then has 2 C at 1.25 to 1.36 Å, while 3 other C atoms move 0.8 to 1.0 Å. At a charge of −2, its 10 nearest C (at first 2.57 to 2.80 Å away) move by up to 0.6 Å outwards.", "Formation energy, not settled: 4.48 eV with the Fermi level in mid-gap (3.17 eV at the valence-band top and 4.96 eV at the conduction-band bottom), under the conditions of growth that favour the defect most, with a chemical potential, counted from the element at 0 K, of −0.70 eV for Ca, in equilibrium with elemental C and solid Ca₂C₃ from our own calculations. These energies put the crystal 94 meV per atom above its competing phases of other formulas, so it is taken as level with them, which narrows the chemical potentials' range or fixes them.", "At a charge of +2 at least one starting structure didn't settle, or rearranged the whole cell, and is left out.", "These further numbers aren't settled. Another state at a charge of +2 isn't counted, since the whole cell rearranged. If it is counted, then by r²SCAN's own states, at +2, +1, 0, −1 and −2, (+1/0) lies 2.45 eV inside the conduction band, and the charge is +2 throughout the gap. A level so far inside a band says little of the defect, since one of its two states is then far from the lowest at its charge. The formation energy in mid-gap is then 1.19 eV, under the conditions of growth that favour the defect most.", "Another form of this crystal is 4 meV per atom lower, so this one may be unstable to a distortion that this supercell can't hold."], "on_the_method": {"known_error": "This sort of defect wasn't checked systematically, but donors' levels deeper than 0.1 eV were 0.4 eV from measured ones on average, and anion vacancies' 0.6 eV; formation energies were 0.5 eV off for Schottky and Frenkel pairs, nearly all in halides, and a like calculation of neutral oxygen vacancies was 0.8 eV off."}}, "run_times": {"this_property": ["Our DFT code, r²SCAN single point (3 atoms, 200 k-points): 4 s on 4 vCPUs (AMD EPYC).", "Our DFT code, HSE06 single point with band energies (3 atoms, 6×6×6 k-mesh, bands at 3 k-points): 11 s on 16 vCPUs (AMD EPYC).", "Our DFT code, r²SCAN single point with band energies (3 atoms, 432 k-points, bands at 4 k-points): 4 s on 4 vCPUs (AMD EPYC).", "Our DFT code, r²SCAN DFPT Γ-point phonons, permittivity and Born charges with their ground state (3 atoms, 7×7×7 k-mesh, further k-points of its own for the field's response): 14 s on 4 vCPUs (AMD EPYC).", "pydefect, finite-size charge corrections, 18 runs: 2 to 3 s each on 4 vCPUs, summing to 38 s.", "Its runs, timed or not, include those on the perfect crystal, and any on an element, but not those behind its hull of competing phases."]}}